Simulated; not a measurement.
{"formula": "K3AsS3", "space_group": "P2_13", "property": "lattice thermal conductivity", "of": {"temperature_K": 600}, "method": {"name": "the phonons' Boltzmann equation with three-phonon, four-phonon and isotope scattering, and wave-like tunnelling between branches, on forces from r²SCAN+rVV10", "program": "The DFT code, phono3py 4.13 and FourPhonon 1.3, with our own scripts for the force constants", "known_error": "In our tests near 300 K, some in PBEsol, crystals that were too anharmonic for this method or had imaginary modes came out at 0.3 to 4 times the measured value."}, "notes": ["The crystal is taken as perfectly ordered, and any mixing of its elements on one kind of site, as in a solid solution, would usually lower the conductivity, and greatly if their masses differ widely.", "An element's sites are numbered in the order in which the structure lists them.", "Wavevectors q are in the reciprocal axes of the conventional cell.", "The remaining notes are on the crystal's structure and ground state.", "The gap in r²SCAN+rVV10 is typically 20 to 30% too narrow, by our tests."], "caution": "Some of these results are doubtful; see the notes after them.", "values": {"conductivity_W_per_m_K": null}, "structure": {"cell": {"a": 9.294}, "sites": [["K", "4a", 0.0742, 0.0742, 0.0742], ["K", "4a", 0.3116, 0.3116, 0.3116], ["K", "4a", 0.8148, 0.8148, 0.8148], ["As", "4a", 0.5248, 0.5248, 0.5248], ["S", "12b", 0.0064, 0.2073, 0.4029]], "relaxed_in": "r²SCAN+rVV10", "starting_structure": "a calculated one from the Materials Project"}, "ground_state": {"method": "r²SCAN+rVV10", "program": "dft", "energy_above_hull_meV_per_atom": 0, "magnetic_order": "none"}, "notes_on_the_results": {"notes": ["The conductivity isn't settled, since in displacements as large as thermal motion's at 600 K the cubic forces are 35.8% of the harmonic ones, and we trust force constants of the lattice at rest only up to 30%. The fitted force constants give no imaginary phonon.", "Its phonons' widths are on average 14.1% of their frequencies, where we trust this perturbation theory only up to 8%. Without four-phonon scattering, whose calculated rates are unsure once they are so high, the mean width would be 8.1%. The solution itself came to 0.33 W/(m K), as a mean over directions. That and the figures below may be far off, and count as no values. In our tests, crystals that were too anharmonic mostly came out at 0.4 to 0.9 times their measured conductivities, but CuI at 4 times. The force constants were fitted to the forces in 50 randomly displaced supercells, with Born charges found by perturbation theory with r²SCAN.", "The heat capacity is 1.42 MJ/(m³ K). In displacements as large as classical thermal motion's, the cubic forces are 36% of the harmonic ones. The strongest bonds set that figure, which says little of a loosely held atom. Over all the modes, most of which carry little heat, the phonons' widths are on average 14.1% of their frequencies, and would be 8.1% without four-phonon scattering. Four-phonon collisions make 24% of the scattering of those that carry the heat.", "Half of the heat is carried by phonons below 26 cm⁻¹, and nine tenths below 112, in a spectrum that reaches 367 and whose widest gap runs from 238 to 316. Half is carried by free paths of over 4.2 nm, in modes that hold 0.46% of the heat capacity. Half is carried by phonons that are faster than 1.9 km/s, and half by those that live longer than 1.7 ps. These medians follow whichever modes still carry the heat, so more scattering can raise them.", "By frequency, in steps of 20 cm⁻¹ from zero, the shares of the heat are 24, 53, 9, 2, 1, 2 and 4%, with 5% above 140. By branch, counted from the lowest at each wavevector, the first 6 carry 31, 28, 22, 3, 1 and 0%, and the other 78 together 15%.", "These are the 8 modes with the largest shares of the heat on this mesh of 125 wavevectors, each with its number of equivalent wavevectors, its frequency, speed and lifetime, and their joint share: branch 2 at q = (1/5, 0, 0), ×6, 15 cm⁻¹, 2.0 km/s, 8.8 ps, 13.7%; branch 1 at q = (1/5, 0, 0), ×6, 14 cm⁻¹, 2.0 km/s, 6.7 ps, 10.6%; branch 1 at q = (1/5, 1/5, 0), ×12, 20 cm⁻¹, 1.9 km/s, 4.0 ps, 9.6%; branch 3 at q = (1/5, 1/5, 0), ×12, 35 cm⁻¹, 2.9 km/s, 1.5 ps, 8.6%; branch 3 at q = (1/5, 0, 0), ×6, 26 cm⁻¹, 3.3 km/s, 1.9 ps, 8.3%; branch 2 at q = (1/5, 1/5, 0), ×12, 21 cm⁻¹, 1.9 km/s, 1.9 ps, 4.6%; branch 3 at q = (1/5, 1/5, 1/5), ×8, 42 cm⁻¹, 2.2 km/s, 1.4 ps, 3.0%; branch 1 at q = (1/5, 1/5, 1/5), ×8, 25 cm⁻¹, 1.9 km/s, 1.6 ps, 2.3%. The modes nearest Γ also stand for the longer waves that the mesh misses, so their shares, and those of the lowest frequencies, depend on the mesh. The four-phonon rates are sampled at random, so the lifetime and share of a mode that is scattered mostly that way can be far off.", "It would be 14% higher without four-phonon scattering, the same with one isotope of each element, and the same by relaxation times. Tunnelling between modes gives 66% of it, or 0.22 W/(m K), which is left out of the shares of the heat above. Our own correction for the longest sound waves, which phono3py's mesh samples poorly, gives 8% of the conductivity. In grains of 100 nm, whose walls scatter every phonon, it is 0.33 W/(m K), or 100% as much. That includes 0.22 W/(m K) of tunnelling, which was calculated again with the walls' scattering added to the modes' widths. Of the heat in those grains, tunnelling aside, half is carried below 27 cm⁻¹ and nine tenths below 116, and the lowest three branches carry 79%. Tunnelling isn't calculated again for the mean values without four-phonon scattering and with one isotope of each element, but is held at 0.22 W/(m K).", "By the fitted force constants, the lowest optical mode at Γ is 49 cm⁻¹, with 46% of its kinetic energy on As, 36% on S and 18% on K; and the lowest mode of the waves that double the cell, at X, is 33 cm⁻¹, moving the atoms mostly across the wavevector, with 35% of its kinetic energy on S, 34% on K (13% on K3 and 10% on K1) and 31% on As. Under 40 cm⁻¹ the fit can be off by tens of cm⁻¹, and can hide a weak instability. A mode can be low because its atoms are heavy, so these shares needn't show which atom is held most loosely.", "At 600 K its phonons are strongly damped. Heat then also shifts their frequencies, which is left out, and can change the value by a third or more.", "A separate calculation of its harmonic spectrum, by frozen waves, found no imaginary mode at its own wavevectors."]}, "run_times": {"this_property": ["Drawing of randomly displaced supercells: 2 s on 4 vCPUs (AMD EPYC).", "r²SCAN+rVV10 single point, 54 runs: from 12 s (84 atoms, 4 k-points) to 71 s (140 atoms, 2×2×2 k-mesh) on 16 vCPUs (AMD EPYC), summing to 25 min.", "r²SCAN DFPT permittivity and Born charges with their ground state (28 atoms, 3×3×3 k-mesh, further k-points of its own for the field's response): 25 s on 16 vCPUs (AMD EPYC).", "phono3py and FourPhonon, phonon Boltzmann transport with three-phonon scattering and randomly sampled four-phonon processes, after a fit of force constants to given forces (28 atoms, 125 three-phonon q-points): 4.0 min on 16 vCPUs (AMD EPYC).", "Together these used 7.7 vCPU-hours."]}}